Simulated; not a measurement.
{"material": "amorphous Zr₆₀Mg₄₀ oxide", "nominal_atomic_percent": {"Mg": 15.38, "O": 61.54, "Zr": 23.08}, "how_its_cells_were_made": "The learned potential PET-MAD-S 1.6 cooled 6 melts of about 100 atoms (starting temperature 3400 to 4000 K) at 75 to 710 K/ps, with its pressure corrected to DFT's, to 45% of their starting temperature, and then to 300 K in a few ps. VASP, in r²SCAN+rVV10 without spin, then relaxed each glass's atoms and volume at 0 K. Springs kept the hot anions from pairing. So fast a quench leaves more disorder than a real glass has, and the composition may really crystallise or unmix.", "cell": "Number 1 of 6. One cell's values scatter about the glass's.", "atoms_in_the_cell": {"Mg": 15, "O": 61, "Zr": 23}, "structure": {"method": "A learned potential's quench, last relaxed in r²SCAN+rVV10 by our DFT code.", "cubic_cell_side_angstrom": 10.623, "positions_angstrom": {"Mg": [[6.63, 7.85, 8.09], [2.22, 7.15, 5.86], [8.31, 3.0, 2.37], [0.2, 10.01, 10.19], [10.43, 4.12, 7.68], [7.3, 4.39, 9.87], [2.47, 8.78, 8.91], [0.92, 0.43, 7.66], [8.86, 1.9, 10.05], [6.01, 9.37, 2.47], [7.04, 0.89, 4.27], [2.79, 1.26, 10.06], [9.7, 2.05, 5.2], [7.62, 6.29, 2.47], [2.93, 9.5, 1.52]], "O": [[6.34, 3.99, 5.57], [5.14, 0.5, 4.51], [7.14, 0.17, 1.45], [10.09, 8.66, 0.85], [7.29, 2.85, 0.49], [5.79, 8.85, 9.68], [4.39, 2.92, 2.13], [9.95, 5.82, 6.64], [8.97, 8.74, 6.37], [7.29, 1.03, 8.58], [3.34, 5.1, 3.15], [3.97, 6.17, 5.47], [4.62, 8.17, 1.71], [7.62, 8.24, 1.69], [9.43, 1.34, 3.28], [1.4, 3.5, 6.33], [1.25, 5.43, 1.45], [9.94, 3.3, 1.33], [0.6, 9.24, 8.44], [9.37, 6.14, 1.4], [8.44, 8.64, 8.8], [1.85, 6.9, 7.76], [9.88, 0.62, 0.77], [1.79, 0.26, 2.88], [9.2, 3.8, 9.37], [8.84, 3.37, 6.55], [10.21, 3.95, 4.36], [2.18, 7.87, 2.38], [2.3, 1.57, 8.24], [2.73, 0.63, 5.45], [3.02, 8.68, 4.76], [4.05, 5.1, 0.07], [6.37, 9.46, 6.86], [1.82, 2.86, 3.14], [3.82, 3.11, 4.81], [2.16, 10.12, 10.46], [6.55, 2.33, 3.1], [7.67, 4.53, 3.4], [1.29, 4.54, 9.3], [3.76, 4.27, 7.61], [3.13, 7.39, 10.06], [5.66, 5.98, 2.86], [10.38, 8.99, 3.41], [3.81, 9.69, 7.71], [7.01, 6.61, 6.46], [4.39, 0.23, 2.07], [7.94, 1.09, 5.95], [7.65, 9.76, 3.82], [6.44, 4.13, 8.2], [5.51, 8.34, 4.39], [5.1, 1.54, 7.11], [8.6, 6.85, 4.15], [10.58, 0.45, 5.97], [4.76, 1.21, 10.06], [1.18, 6.28, 4.29], [9.89, 0.82, 8.69], [6.97, 6.24, 10.46], [1.92, 2.49, 0.62], [0.8, 8.42, 5.99], [5.0, 6.61, 8.41], [9.97, 6.53, 9.44]], "Zr": [[3.94, 7.11, 3.45], [5.03, 7.16, 0.0], [10.32, 7.59, 7.58], [5.49, 4.08, 3.63], [2.85, 4.17, 1.37], [10.41, 4.86, 0.05], [2.89, 5.65, 8.91], [3.47, 1.37, 3.54], [1.63, 4.32, 4.52], [3.23, 2.47, 6.78], [4.48, 9.75, 5.72], [8.67, 10.46, 7.42], [5.42, 10.59, 8.64], [0.46, 1.79, 1.97], [8.59, 7.59, 10.57], [5.81, 1.61, 1.17], [6.94, 2.58, 7.12], [1.07, 9.86, 4.74], [0.39, 7.12, 2.58], [7.51, 8.19, 5.12], [5.34, 5.43, 6.83], [8.66, 4.99, 5.21], [8.94, 9.92, 2.17]]}}, "density": {"method": "The volume that VASP's r²SCAN+rVV10 gave after the learned potential's quench.", "known_error": "It was 4% from the measured density (root mean square) in 45 oxide glasses and dense films.", "g_per_cm3": 4.76}, "thermal_conductivity": {"method": "Calculated by the harmonic theory of Allen and Feldman, in r²SCAN+rVV10 without spin, by our plane-wave PAW DFT code. That relaxed the cell's atoms again at its volume, to 0.003 eV/Å, and found its force constants by perturbation theory, at 500 eV and Γ. They were interpolated to 4×4×4 wavevectors, with the long-ranged forces of the Born charges. A mode's diffusivity sums its couplings to the others by the heat flux, and we gave that sum's delta function a Gaussian's standard deviation of 1.2 meV, which is four spacings of the lower half of the modes. The modes have Bose–Einstein statistics, and the structure is frozen at every temperature. Anharmonicity, the long free paths of sound waves, any electrons' heat and a film's interfaces are left out.", "known_error": "It usually reads low, and it failed its check on films. For about 55 bulk oxide glasses at room temperature, it gave a median 0.8 of the measured value, and 0.65 to 1.1 for eight in ten. About a quarter of those were measured as diffusivities, which we multiplied by our own heat capacities. For 19 oxide and nitride films the median was 0.8 too, but that range was 0.5 to 1.6, and it predicted the changes between one laboratory's films no better than assuming none. In–Zn and In–Ga–Zn oxides read 0.45 to 0.75, and no oxide of Hf or Zr could be checked. Other temperatures are nearly unchecked, and the cold values can be much lower still, as Si₃N₄'s was at 100 K.", "at_300_k_w_per_m_k": 1.09, "along_x_y_and_z_at_300_k_w_per_m_k": [1.11, 1.13, 1.02], "by_temperature_w_per_m_k": {"100 K": 0.515, "150 K": 0.744, "200 K": 0.903, "250 K": 1.01, "300 K": 1.09, "400 K": 1.18, "500 K": 1.22, "600 K": 1.25}}, "dielectric_response": {"method": "Perturbation theory in r²SCAN+rVV10 by our DFT code, on a shifted 2×2×2 mesh, with the ions' part from the harmonic modes at Γ. One soft mode can dominate that part in a cell.", "known_error": "These weren't themselves checked against measurements. In 356 oxide cells both constants were a median 2% above those of a method in VASP, whose static constant erred by about 25% against measured oxides. That one was 1.6 to 1.8 times too high for five of nine films with much La or Zr, and only 0.4 to 0.6 of the four highest measured constants, those of Nb₂O₅, SrTa₂O₆, LaLuO₃ and a bismuth borate.", "electronic_dielectric_constant": 4.13, "static_dielectric_constant": 25.2, "mean_born_charges_e": {"Mg": 2.13, "O": -2.42, "Zr": 5.03}}, "notes_on_the_results": {"remarks": ["1 of the 6 melts showed Bragg peaks at first, and ended amorphous only when cooled again, faster."]}, "run_times": ["r²SCAN+rVV10 relaxation, perturbation theory with a field and Allen–Feldman sums in our DFT code (99 atoms): 545 s on 16 vCPUs (AMD EPYC)."]}